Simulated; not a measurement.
{"molecule": "ZrI3", "what": "How zirconium triiodide ionises, takes up an electron and breaks into ions, in the gas", "formula": "I3Zr", "about": "Each species is calculated as one molecule in vacuum, in its lowest form found. Molecules are chosen to fill series, and some have never been made.", "series": ["The ions of MI3, in the gas", "The ions of ZrX3, in the gas", "The ions of ZrCl₃₋ₙIₙ, in the gas", "The ions of ZrIₙ, in the gas", "Ions by the loss of I from MI3, in the gas", "Ions by the loss of X from ZrX3, in the gas", "Ions by the loss of I from ZrIₙ, in the gas"], "method": {"program": "PySCF 2.15.1, with density fitting. Our own code converges most of its orbitals, by direct minimisation, moves the atoms, and does some of its sums in a faster order.", "structures": "Relaxed in ωB97X-D3(BJ) and def2-TZVP (def2-SVP on C and H past 12 atoms), with core potentials beyond Kr, and with diffuse s and p functions for an anion. Differences of its forces gave the harmonic vibrations. Hirshfeld's charges and spins rest on spherical, spin-restricted Hartree–Fock atoms in their ground configurations, with fractional fillings.", "search": "A neutral's shapes, conformers and spins were searched with the learned potential OrbMol-v2, and then with DFT. Each ion was relaxed in its likely spins, first in def2-SVP, from the neutral's structure, from forms that the potential proposed and, with up to 8 atoms, from stretched and bent ones. It's the lowest form that any start reached, even if its bonds changed. Other isomers weren't searched for, and may lie lower.", "energies": "Differences of single points on those structures, with all electrons and scalar relativity (X2C), in x2c-TZVPPall with diffuse s, p and d functions (on H, x2c-TZVPall with a diffuse s). Each electronic state is the lowest found in ωB97X-D3(BJ), and the other methods start from it. Open shells are unrestricted, and so is a singlet where that was found to lower it. The main method is ωB97M-V, whose VV10 term is added after convergence, and B2GP-PLYP is a double hybrid. Each species has the spin that is lowest in ωB97M-V, unless all three other functionals put another lower. PBE0, and r²SCAN more so, tend to spread a hole or an extra electron too widely, which makes such ions too stable. An anion counts only if it holds its electron, in ωB97M-V and at its own structure, since the energy of one that doesn't depends on the basis.", "CCSD(T)": "On BHandHLYP's determinant of the same state, in x2c-QZVPPall with diffuse s to f functions (on H, x2c-TZVPPall with diffuse s and p). The empty orbitals are cut to the natural ones with fillings over about 10⁻⁴, and MP2 adds the rest. The valence is correlated, with the outer core of groups 1 to 12 and the filled d shell of groups 13 and 14. It isn't extrapolated to a complete basis.", "shared_terms": "Every method's value includes the same spin–orbit shift, from two-component X2C with Boettger's screening, in a split-valence basis, with 30% exact and 70% non-collinear Slater exchange, whose spin part is scaled where a transition metal's spin would otherwise change. In tests that scaling itself lowered a state by up to 0.14 eV (2% of an ionisation energy), and which states had it isn't recorded. The shift can also miss much of a degenerate level's lowering, which matters most in small radicals of heavy metals. Adiabatic values and thresholds are for 0 K, with the same unscaled zero-point energies. Vertical ones have none. An affinity is positive where the anion lies below the neutral.", "neutrals_whose_search_was_refined_in_PBE0-D3(BJ)_in_dft": ["ZrI3", "ZrI2"]}, "checks_against_measurements": ["On 24 measured vertical ionisation energies of transition metals' compounds (d⁰ and d¹⁰ halides and oxides, metallocenes and two carbonyls), ωB97M-V is off by a mean of 0.22 eV (2.3%), which passes the limit of 5% that was set beforehand, as do its trends. Its mean signed error is -0.7%, and its largest is 0.64 eV. Its differences between related molecules are 32% off, and 27 of the 30 that are clearly not zero have the right sign. The other methods' mean errors are PBE0-D3(BJ) 3.5% on 24, r²SCAN-D4 4.2% on 24, B2GP-PLYP-D3(BJ) 4.2% on 24, CCSD(T) 1.6% on 16.", "On 23 measured adiabatic ionisation energies of transition metals' compounds (small oxides, carbonyls, Cp compounds and three monofluorides), ωB97M-V is off by a mean of 0.22 eV (2.9%), which passes the limit of 5% that was set beforehand, as do its trends. It had no case like this one, so this counts as unchecked.", "On 36 measured adiabatic electron affinities of transition metals' compounds (mostly oxides and carbonyls, with only two halides), ωB97M-V is off by a mean of 0.20 eV (9.8%), which passes the limit of 12% that was set beforehand, as do its trends. It had no case like this one, so this counts as unchecked.", "On 14 measured vertical detachment energies (two thirds of them of metal halides' closed-shell anions), ωB97M-V is off by a mean of 0.13 eV (2.7%), but that is too few to judge. It gave no value for 1 more. Its mean signed error is -2.0%, and its largest is 0.22 eV. Its differences between related molecules are 17% off, and 5 of the 5 that are clearly not zero have the right sign. The other methods' mean errors are PBE0-D3(BJ) 11.1% on 14, r²SCAN-D4 15.0% on 14, B2GP-PLYP-D3(BJ) 5.4% on 14, CCSD(T) 1.2% on 14.", "On 16 measured thresholds of dissociative ionisation (of halomethanes, three hydrides and three carbonyls), ωB97M-V is off by a mean of 0.25 eV (2.1%), which passes the limit of 3% that was set beforehand, as do its trends. It had no case like this one, so this counts as unchecked.", "Vertical affinities and the other thresholds have no check of their own."], "check_of_the_search": "120 of these molecules, of up to 25 atoms, were drawn at random and calculated again from other starts, with twice the search. Of 63 main-group ones, 59 kept their ionisation energies and adiabatic affinity within 0.05 eV (about 0.5% of an ionisation energy), and in 1 a value changed by over 0.2 eV or only one search found the ion. Of 57 with a transition metal, 54 kept their ionisation energies and adiabatic affinity within 0.05 eV (about 0.5% of an ionisation energy), and in none a value changed by over 0.2 eV or only one search found the ion.", "check_in_a_second_code": "Psi4 1.11 repeated ωB97M-V's single points for 56 small molecules drawn at random, from its own first guess and with no search for the electronic state. Of 99 adiabatic ionisation energies and affinities, 88 agree within 0.02 eV (about 0.2% of an ionisation energy, or 1% of an affinity), and 9 differ by over 0.1 eV. In 8 of those Psi4's total energies are the higher, as they would be if it stopped in a higher state. The median difference is 0.3 meV. ", "doubts": ["ωB97X-D3(BJ)'s bonds from iodine to heavy atoms are often 1 to 2% shorter than PBE0-D3(BJ)'s, and probably too short and stiff. We estimate that this lowers every method's vertical affinity and detachment energy by about 0.05 eV for each iodine, and by up to 0.3 eV (10 to 17%) in SnI4.", "Some of these results are doubtful; see the notes after them."], "ionisation": {"vertical_ionisation_energy": {"eV": {"ωB97M-V": 7.63, "PBE0-D3(BJ)": 7.46, "r²SCAN-D4": 7.4, "B2GP-PLYP-D3(BJ)": 7.32, "CCSD(T)": 7.41}, "agreement": "They agree on its sign, and span 0.31 eV (4% of ωB97M-V's).", "of_which_eV": {"spin–orbit": -0.04}}, "adiabatic_ionisation_energy": {"eV": {"ωB97M-V": 7.55, "PBE0-D3(BJ)": 7.35, "r²SCAN-D4": 7.34, "B2GP-PLYP-D3(BJ)": 7.23, "CCSD(T)": 7.38}, "agreement": "They agree on its sign, and span 0.32 eV (4% of ωB97M-V's).", "of_which_eV": {"zero-point": 0.01, "spin–orbit": -0.03}}, "the_ion's_relaxation_from_the_neutral's_structure_in_ωB97M-V_eV": -0.1, "the_orbital_that_is_emptied_in_ωB97M-V": {"percent_on": {"Zr 4d": 77, "Zr 5s": 17, "beyond the free atoms' filled and partly filled shells": 5}, "rms_radius_Å": 1.5, "without_that_electron_it_is_a": "singlet"}}, "attachment": {"vertical_electron_affinity": {"eV": {"ωB97M-V": 1.55, "PBE0-D3(BJ)": 1.5, "r²SCAN-D4": 1.43, "B2GP-PLYP-D3(BJ)": 1.33, "CCSD(T)": 1.39}, "agreement": "They agree on its sign, and span 0.22 eV (14% of ωB97M-V's).", "of_which_eV": {"spin–orbit": -0.01}}, "adiabatic_electron_affinity": {"eV": {"ωB97M-V": 1.91, "PBE0-D3(BJ)": 1.82, "r²SCAN-D4": 1.79, "B2GP-PLYP-D3(BJ)": 1.67, "CCSD(T)": 1.76}, "agreement": "They agree on its sign, and span 0.24 eV (13% of ωB97M-V's).", "of_which_eV": {"zero-point": 0.01, "spin–orbit": -0.02}}, "anion's_vertical_detachment_energy": {"eV": {"ωB97M-V": 2.0, "PBE0-D3(BJ)": 1.92, "r²SCAN-D4": 1.85, "B2GP-PLYP-D3(BJ)": 1.77, "CCSD(T)": 1.83}, "agreement": "They agree on its sign, and span 0.23 eV (12% of ωB97M-V's).", "of_which_eV": {"spin–orbit": -0.03}}, "the_ion's_relaxation_from_the_neutral's_structure_in_ωB97M-V_eV": -0.36, "the_extra_electron's_orbital_in_the_relaxed_anion_in_ωB97M-V": {"percent_on": {"Zr 4d": 82, "I 5p": 12, "beyond the free atoms' filled and partly filled shells": 6}, "rms_radius_Å": 1.7, "without_that_electron_it_is_a": "doublet"}}, "breaking": {"a_threshold_is": "The least energy that an electron has to bring, for two parts at rest in their lowest forms. An ion can appear later than that, since no barrier or rate of breaking is calculated, and attachment happens only at the molecule's resonances, which aren't calculated either. A negative threshold means that the step gives out energy. To break a bond into neutrals or an ion pair, an electron usually has to excite the molecule first, which can take several eV more than the energy given. Only the breaks that are listed were calculated, and another, such as one within a ligand or the loss of H2 or HX, may need less.", "breaks": [{"parts": [{"species": "ZrI2", "name": "zirconium diiodide", "spins": {"ZrI2": "triplet", "ZrI2⁺": "doublet", "ZrI2⁻": "doublet"}, "in_ωB97M-V_eV": {"adiabatic ionisation energy": 7.07, "adiabatic electron affinity": 1.75}}, {"species": "I", "name": "iodine atom", "spins": {"I": "doublet", "I⁺": "triplet", "I⁻": "singlet"}, "in_ωB97M-V_eV": {"adiabatic ionisation energy": 10.32, "adiabatic electron affinity": 2.92}}], "thresholds": [{"bond dissociation energy at 0 K": "ZrI3 → ZrI2 + I", "eV": {"ωB97M-V": 3.6, "PBE0-D3(BJ)": 3.72, "r²SCAN-D4": 3.74, "B2GP-PLYP-D3(BJ)": 3.87, "CCSD(T)": 3.71}, "agreement": "They agree on its sign, and span 0.27 eV (8% of ωB97M-V's).", "of_which_eV": {"zero-point": -0.02, "spin–orbit": -0.29}}, {"dissociative ionisation": "e⁻ + ZrI3 → ZrI2⁺ + I + 2 e⁻", "eV": {"ωB97M-V": 10.67, "PBE0-D3(BJ)": 10.7, "r²SCAN-D4": 10.7, "B2GP-PLYP-D3(BJ)": 10.8, "CCSD(T)": 10.72}, "agreement": "They agree on its sign, and span 0.13 eV (1% of ωB97M-V's).", "of_which_eV": {"zero-point": -0.01, "spin–orbit": -0.3}, "dissociation_energy_of_ZrI3⁺_into_these_in_ωB97M-V_eV": 3.12}, {"dissociative ionisation": "e⁻ + ZrI3 → ZrI2 + I⁺ + 2 e⁻", "eV": {"ωB97M-V": 13.92, "PBE0-D3(BJ)": 14.08, "r²SCAN-D4": 14.12, "B2GP-PLYP-D3(BJ)": 14.14, "CCSD(T)": 13.97}, "agreement": "They agree on its sign, and span 0.22 eV (2% of ωB97M-V's).", "of_which_eV": {"zero-point": -0.02, "spin–orbit": -0.5}, "dissociation_energy_of_ZrI3⁺_into_these_in_ωB97M-V_eV": 6.37}, {"dissociative attachment": "e⁻ + ZrI3 → ZrI2⁻ + I", "eV": {"ωB97M-V": 1.85, "PBE0-D3(BJ)": 2.23, "r²SCAN-D4": 2.23, "B2GP-PLYP-D3(BJ)": 2.28, "CCSD(T)": 1.99}, "agreement": "They agree on its sign, and span 0.43 eV (23% of ωB97M-V's).", "of_which_eV": {"zero-point": -0.03, "spin–orbit": -0.3}, "dissociation_energy_of_ZrI3⁻_into_these_in_ωB97M-V_eV": 3.76}, {"dissociative attachment": "e⁻ + ZrI3 → ZrI2 + I⁻", "eV": {"ωB97M-V": 0.67, "PBE0-D3(BJ)": 0.75, "r²SCAN-D4": 0.73, "B2GP-PLYP-D3(BJ)": 0.96, "CCSD(T)": 0.77}, "agreement": "They agree on its sign, and span 0.29 eV (43% of ωB97M-V's).", "of_which_eV": {"zero-point": -0.02, "spin–orbit": 0.02}, "dissociation_energy_of_ZrI3⁻_into_these_in_ωB97M-V_eV": 2.59}, {"ion pair": "e⁻ + ZrI3 → ZrI2⁺ + I⁻ + e⁻", "eV": {"ωB97M-V": 7.74, "PBE0-D3(BJ)": 7.73, "r²SCAN-D4": 7.7, "B2GP-PLYP-D3(BJ)": 7.88, "CCSD(T)": 7.78}, "agreement": "They agree on its sign, and span 0.18 eV (2% of ωB97M-V's).", "of_which_eV": {"zero-point": -0.01, "spin–orbit": 0.0}}]}], "notes": ["In ωB97M-V the lowest dissociative ionisation here is e⁻ + ZrI3 → ZrI2⁺ + I + 2 e⁻, at 10.67 eV. It's the lowest in the other methods too.", "In ωB97M-V the lowest dissociative attachment here is e⁻ + ZrI3 → ZrI2 + I⁻, at 0.67 eV. It's the lowest in the other methods too."]}, "structures": [{"species": "ZrI3", "spin": "doublet", "⟨S²⟩_in_ωB97M-V": 0.75, "in_ωB97X-D3(BJ)": {"parts": [{"part": "Zr", "count": 1, "Hirshfeld_charge_e": 0.36, "Hirshfeld_spin": 0.96}, {"part": "I", "count": 3, "distances_Å": {"Zr–I": 2.652}, "Hirshfeld_charge_e": -0.12, "Hirshfeld_spin": 0.01}], "angles_degrees": {"I–Zr–I": [120]}, "zero_point_energy_eV": 0.054, "harmonic_wavenumbers_cm⁻¹": "39 40 43 170 288 289", "atoms_Å": "Zr 0.000 0.000 0.000; I 0.518 1.604 -2.048; I 1.916 -0.559 1.748; I -2.419 -1.052 0.281"}}, {"species": "ZrI3⁺", "spin": "singlet", "spins_relaxed": ["singlet", "triplet"], "starts_relaxed": {"by the learned potential": 36, "by DFT": 9}, "in_ωB97X-D3(BJ)": {"parts": [{"part": "Zr", "count": 1, "Hirshfeld_charge_e": 0.71}, {"part": "I", "count": 3, "distances_Å": {"Zr–I": 2.574}, "Hirshfeld_charge_e": 0.1}], "angles_degrees": {"I–Zr–I": [110]}, "zero_point_energy_eV": 0.065, "harmonic_wavenumbers_cm⁻¹": "54 55 56 242 317 318", "atoms_Å": "Zr 0.000 0.000 0.000; I 0.220 2.171 -1.365; I 1.508 0.122 2.082; I -2.448 -0.337 0.719"}}, {"species": "ZrI3⁻", "spin": "triplet", "⟨S²⟩_in_ωB97M-V": 2.0, "spins_relaxed": ["singlet", "triplet"], "electronic_energies_of_other_low_spins_over_this_one_eV": {"singlet": {"ωB97M-V": 0.14, "PBE0-D3(BJ)": 0.2, "r²SCAN-D4": 0.16, "B2GP-PLYP-D3(BJ)": 0.14, "note": "This is a mixture of spins (⟨S²⟩ is 0.76 in ωB97M-V), so the pure singlet's gap may differ much."}}, "starts_relaxed": {"by the learned potential": 36, "by DFT": 14}, "in_ωB97X-D3(BJ)": {"parts": [{"part": "Zr", "count": 1, "Hirshfeld_charge_e": 0.05, "Hirshfeld_spin": 1.79}, {"part": "I", "count": 2, "distances_Å": {"Zr–I": 2.776}, "Hirshfeld_charge_e": -0.36, "Hirshfeld_spin": 0.09}, {"part": "I", "count": 1, "distances_Å": {"Zr–I": 2.753}, "Hirshfeld_charge_e": -0.32, "Hirshfeld_spin": 0.04}], "angles_degrees": {"I–Zr–I": [109, 125]}, "zero_point_energy_eV": 0.042, "harmonic_wavenumbers_cm⁻¹": "23 37 43 136 201 237", "atoms_Å": "Zr 0.000 0.000 0.000; I 0.779 1.719 -2.035; I 2.147 -0.453 1.702; I -2.509 -1.095 0.292"}}], "notes_on_the_results": {"doubts": ["The spin–orbit shift, which is only rough for a transition metal's ions, is 0.50 eV for e⁻ + ZrI3 → ZrI2 + I⁺ + 2 e⁻ (and over 0.3 eV for 2 more thresholds).", "The singlet of ZrI3⁻ lies too close to its triplet to be sure of its spin.", "The methods disagree on the spin of ZrI2⁻: the quartet is lower in PBE0-D3(BJ) and r²SCAN-D4, by up to 0.13 eV. The relaxed ZrI2⁻ is taken as the doublet in every method."]}, "run_times": ["ωB97X-D3(BJ) relaxations of a neutral species, with its vibrations, and its single points in four functionals and with spin–orbit coupling, and its ions at that structure, its Hartree–Fock orbitals and its dipole in small fields, in PySCF (4 atoms): 1,162 s on 8 vCPUs (AMD EPYC).", "CCSD(T) in a quadruple-zeta basis, in PySCF, 6 runs (4 atoms): 161 to 808 s each on 16 vCPUs (AMD EPYC).", "search over the ions' shapes, conformers and spins, with the learned potential OrbMol-v2, 2 runs (3 to 4 atoms): 21 to 22 s each on 4 vCPUs (AMD EPYC).", "ωB97X-D3(BJ) relaxations of a cation, with its vibrations, and its single points in four functionals and with spin–orbit coupling, in PySCF (4 atoms): 756 s on 8 vCPUs (AMD EPYC).", "ωB97X-D3(BJ) relaxations of an anion, with its vibrations, and its single points in four functionals and with spin–orbit coupling, in PySCF (4 atoms): 1,089 s on 8 vCPUs (AMD EPYC).", "ωB97X-D3(BJ) relaxations of a neutral species, with its vibrations, and its single points in four functionals and with spin–orbit coupling, and its ions at that structure, its Hartree–Fock orbitals and its dipole in small fields, in PySCF, 2 runs (1 to 3 atoms): 43 to 1,206 s each on 4 vCPUs (AMD EPYC).", "CCSD(T) in a quadruple-zeta basis, in PySCF, 3 runs (3 atoms): 241 to 958 s each on 8 vCPUs (AMD EPYC, Intel Xeon).", "ωB97X-D3(BJ) relaxations of a cation, with its vibrations, and its single points in four functionals and with spin–orbit coupling, in PySCF, 2 runs (1 to 3 atoms): 61 to 429 s each on 4 vCPUs (AMD EPYC, Intel Xeon).", "ωB97X-D3(BJ) relaxations of an anion, with its vibrations, and its single points in four functionals and with spin–orbit coupling, in PySCF, 2 runs (1 to 3 atoms): 39 to 1,132 s each on 4 vCPUs (AMD EPYC, Intel Xeon).", "CCSD(T) in a quadruple-zeta basis, in PySCF, 3 runs (1 atoms): 11 to 45 s each on 4 vCPUs (AMD EPYC)."]}